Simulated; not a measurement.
{"formula": "Co2Rh3Pt4", "space_group": "C2/m", "property": "magnetic ground state among collinear orders", "method": {"name": "r²SCAN", "program": "dft", "known_error": "On metals of V to Ni other than oxides and halides in our tests, it told rightly whether a magnet has a net moment or is an antiferromagnet in 82 of 96, made strong magnets' net moments 14% too large on average, and gave moments to 13 of 22 that have no magnetic order. Its competing phases and elements may have used any of our builds. Put on one zero, their energies agreed within 0.13 meV per atom in nine of ten, but about one magnetic run in fifty ended in another state."}, "notes": ["The moments are spins alone, and a site's is that within a sphere whose radius is about 0.4 of its atom's shortest bond.", "A label such as Rh1 counts that element's sites, in the structure's order.", "The values with spin–orbit coupling rest on a further run, with no atom moved and the spins started along c. All the others leave it out.", "Moments that are too large can reverse the polarisation's sign, as they do in iron.", "r²SCAN puts the magnetic metals Cr, Fe and Co too low in energy beside many of their compounds, so one that has been made can seem unstable, most of all where that element is among its competing phases.", "In our tests r²SCAN made most magnetic metals' net moments too large, a few by over half. A weak moment can be several times too large, and even a large one may not be real.", "The magnetic orders were compared without spin–orbit coupling, which is strong on Rh, and can change which is lowest."], "caution": "Some of these results are doubtful; see the notes after them.", "values": {"magnetic_order": "ferromagnetic", "kind_of_order_is_decided_in_this_method": true, "net_moment_μB_per_formula_unit": 8.51, "magnetisation_T": 0.78, "site_moments_μB": {"Co": 2.29, "Rh1": 0.99, "Rh2": 0.92, "Pt1": 0.36, "Pt2": 0.37}, "spin_polarisation_at_fermi_level_percent": -13, "with_spin_orbit": {"sizes_of_spin_moments_μB": {"Co": 2.28, "Rh": 0.89, "Pt": 0.34}, "net_spin_moment_μB_per_formula_unit": 8.22}, "without_it_on_the_same_k_points": {"sizes_of_spin_moments_μB": {"Co": 2.3, "Rh": 0.93, "Pt": 0.36}, "net_spin_moment_μB_per_formula_unit": 8.47}, "list_of_orders": [{"order": "parallel spins", "energy_meV_per_magnetic_atom": 0}, {"order": "spins opposed in none of the Rh2–Rh2 pairs at 2.66 Å, all at 2.79 Å, all of the Co–Rh1 pairs at 3.90 Å and none of the Co–Co pairs at 4.60 Å (0.5 to 0.8 μB on Rh)", "energy_meV_per_magnetic_atom": 89}, {"order": "spins opposed in none of the Co–Rh1 pairs at 3.90 Å and all of the Co–Co pairs at 4.60 Å (0.8 μB on only 1/3 of the Rh)", "energy_meV_per_magnetic_atom": 100}]}, "structure": {"cell": {"a": 8.624, "b": 3.855, "c": 8.114, "beta": 109.78}, "sites": [["Co", "4i", 0.3337, 0, 0.7737], ["Rh", "2a", 0, 0, 0], ["Rh", "4i", 0.3283, 0, 0.4464], ["Pt", "4i", 0.0024, 0, 0.6694], ["Pt", "4i", 0.334, 0, 0.1091]], "relaxed_in": "r²SCAN", "starting_structure": "a calculated one from the Alexandria database"}, "ground_state": {"method": "r²SCAN", "program": "dft", "energy_above_hull_meV_per_atom": 35}, "notes_on_the_results": {"notes": ["By their coarse meshes of k-points, the list's energies can be several meV off.", "The polarisation is averaged over about 0.1 eV, and is negative since it favours the minority spin.", "This is the lowest state found from 29 collinear starts. The list's distances and energies, per Co, are from rougher runs with fewer k-points, on the structure relaxed from parallel spins. With the two compared states relaxed and with the full k-points, the best other state lies 78 meV per Co higher. The list leaves out further states, from +143 up."]}}